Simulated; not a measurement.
{"title": "First ligand exchange, on hydroxylated α-Al₂O₃(0001), with 15.3 bridging OH per nm²: In(NMe₂)₃ monomer binds at O–H and loses NMe₂ as HNMe₂", "sort": "first ligand exchange", "process": "Steps of this sort occur in a precursor's half-cycle of atomic layer deposition. These molecules and this surface are one of many combinations that were calculated for comparison, and need not be a working process.", "equation": "O–H* + In(NMe₂)₃ → O–In(NMe₂)₂* + HNMe₂", "notation": "A star marks what is bound to the surface. NMe₂ is dimethylamido. In(NMe₂)₃ arrives as a monomer. Such compounds can form dimers or chains, and the energies leave out what it takes to part those.", "surface": "hydroxylated α-Al₂O₃(0001), with 15.3 bridging OH per nm²", "molecules": ["In(NMe₂)₃, tris(dimethylamido)indium", "HNMe₂, dimethylamine"], "series": [{"series": "on several surfaces: In(NMe₂)₃ monomer binds at X–H and loses NMe₂ as HNMe₂", "what_changes": "the surface", "here": "hydroxylated α-Al₂O₃(0001), with 15.3 bridging OH per nm²"}, {"series": "on hydroxylated α-Al₂O₃(0001), with 15.3 bridging OH per nm²: M(NMe₂)₃ binds at O–H and loses NMe₂ as HNMe₂", "what_changes": "the central atom M", "here": "In (monomer)"}, {"series": "on hydroxylated α-Al₂O₃(0001), with 15.3 bridging OH per nm²: InL₃ binds at O–H and loses L as HL", "what_changes": "the ligand L", "here": "NMe₂ (monomer)"}], "method": {"slab": "The slab was cut from the bulk crystal, with 4 Al–O₃–Al layers, of which the lowest is held. Each outer Al was replaced by three H. Its back is bare and relaxed. The cell has r²SCAN+rVV10's own lattice constants. For this record DFT relaxed all but the 35 held atoms of the slab's 154 (Al₄₉H₂₁O₈₄), in a periodic cell of 12.58 by 12.58 Å at 120° (1.37 nm²) that is 25 Å high. Any DFT that went into making the slab beforehand, as for its lattice constants, was done in our DFT code, another plane-wave PAW code.", "dft": "Plane-wave PAW DFT in VASP 6.6.1, with a cutoff of 500 eV, the Γ point alone, Gaussian smearing of 0.01 eV and a dipole correction. Each gas is one molecule in a box, at the same cutoff. The PAW datasets are VASP's Al, C_GW_new, H_GW, In_d, N_GW_new and O_GW_new, whose projectors are applied in real space on slabs. Structures were converged on r²SCAN+rVV10's own forces, to 0.03 eV/Å unless a doubt says otherwise, by our optimiser, in which a learned potential only chooses the next point. Each energy is then a single point from a fresh start, with its total moment held at a whole number. Where a closed shell on a slab had orbitals that polarise easily, or a narrow gap, a start with opposed moments was tried too, and a triplet if that won, if the gap was narrow or, in r²SCAN+rVV10, if one atom had filled and empty levels close together. A molecule with a small gap was tried at other total moments. Other methods began from r²SCAN+rVV10's moments, and on a slab kept an open shell's total. The lowest state is given, and that search can miss a lower one. The values in HSE06-D3(BJ), rev-vdW-DF2 and RPBE are such single points on r²SCAN+rVV10's structures, and not those methods' own minima or saddles. RPBE has no dispersion term, so can put a state that dispersion binds, as it does a large adsorbed molecule, far too high. Short launches in RPBE start each run, seed its spins, and print the charges of r²SCAN+rVV10's orbitals, which they then hold still. Their energies and forces, of which VASP can warn, aren't used.", "search": "Paths were searched with the potential PET-MAD (PET-MAD-S 1.6, learned from r²SCAN without spin), with D3(BJ) added. From 28 choices of reacting atoms it relaxed 214 poses with the bonds half made, tried to climb from 32 of them to saddles, and drove the bonds from 20 other starts, and found 38 paths, repeats included. The choices were of these sorts: at an OH bonded to two Al, with that group's own hydrogen; at an OH bonded to two Al, with the proton of a neighbour, an OH bonded to two Al; at an OH bonded to two Al, with that group's own hydrogen, from a start that also touches an OH bonded to two Al. A second learned potential made 180 further searches for saddles and relaxed 200 poses of the adsorbed gas. 9 of the lowest paths were then tried in DFT. The record gives one that runs downhill from the gas if there is one, and otherwise the lowest, preferring those without side reactions. Each saddle has a negative curvature in DFT, and was followed down on both sides. A lower path, or another reaction altogether, may exist. Any barrier between the gas and the path's start wasn't searched for in DFT.", "zero_point_terms": "They are harmonic, from the vibrations of 19 atoms at and around the reacting bonds, with all the others held. Each is for r²SCAN+rVV10's own states, and needn't suit a method whose value is between others. None is given for a value whose free molecule isn't wholly among those atoms. DFT's are from central differences of 0.03 Å, which soften the turning of an X–H, so that a free H₂'s or HF's reads up to about 200i cm⁻¹. "}, "known_errors": ["This sort of step missed our check against measurements. Against 4 measured apparent activation energies, of silanes with silica's OH and of water with Al–CH₃, with zero-point terms added, r²SCAN+rVV10 was off by 0.27 eV on average (31% of their mean size), and too low in 2. On the same structures the error was 0.26 eV (30%) in HSE06-D3(BJ), 0.28 eV (33%) in rev-vdW-DF2, 0.48 eV (56%) in RPBE. Of 5 differences over 0.3 eV between those cases, r²SCAN+rVV10 had the right sign in 3, and was off by 0.45 eV (55%) on average. One reference was measured in supercritical CO₂, and one is our slope through two measured rates. No barrier of a metal precursor, or on a nitride, was checked. As a rough test of energies, one molecule's ligand exchanges in r²SCAN+rVV10 released this share of a whole cycle's measured heat, which includes the film's condensation: 72% for Al₂O₃. These checks, and any counts of repeated searches, are from calculations in our DFT code, another code. On our DFT code's structures for 81 cases, VASP's barriers and energies differed from that code's by a mean 0.016 eV in r²SCAN+rVV10 (1.4% of their mean size), by 0.009 eV or less in HSE06-D3(BJ) and RPBE (under 1%), and by 0.031 eV in rev-vdW-DF2 (3%). In the 38 quickest of 64 cases that were repeated whole, r²SCAN+rVV10's values differed by a median 0.013 eV (1%). But three of those searches ended with another path or site, and had values up to fourfold, or 1.5 eV, apart.", "In 97 random steps of this kind, searched with one potential, a second search with twice the tries found a path more than 0.1 eV lower, or one with no barrier, in 16, where barriers averaged 0.9 eV. Three slower ones hadn't ended, and neither search can find a mechanism that wasn't among its routes.", "In our DFT code, a finer k-mesh moved barriers and reaction energies by under 0.01 eV on average (under 1%), and by 0.17 eV at most.", "Energies are electronic ones, extrapolated to no smearing, with no zero-point, thermal or entropy terms and no spin–orbit coupling. They hold for this slab and coverage, and the slab's size wasn't varied for this case."], "doubts": ["Some of these results are doubtful; see the notes after them."], "reacting_bonds": {"site_and_mechanism": "at an OH bonded to two Al, with that group's own hydrogen, from a start that also touches an OH bonded to two Al", "bonds_to_form": ["H135–N166", "In155–O114"], "bonds_to_break": ["O114–H135"], "pairs_that_the_search_drew_together": ["In155–O128"], "bonds_free_to_break_or_stay": ["In155–N166"]}, "outcome": "One saddle was found on the path. The path's largest rise is from the path's end to the products apart.", "values": [{"quantity": "barrier", "definition": "The energy of the saddle less that of the adsorbed complex. The path itself starts 0.31 eV above the latter, and no barrier between those two was calculated.", "eV": {"r²SCAN+rVV10": 0.41, "HSE06-D3(BJ)": 0.51, "rev-vdW-DF2": 0.49, "RPBE": 0.77}, "agreement": "The slab's 3 methods with dispersion span 0.10 eV, or 24% of r²SCAN+rVV10's value.", "zero_point_term_to_add_eV": {"r²SCAN+rVV10": -0.11}}, {"quantity": "saddle's energy from the gas", "definition": "The energy of the saddle less that of the reactants apart. It's negative where the saddle lies below the gas's level.", "eV": {"r²SCAN+rVV10": -2.02, "HSE06-D3(BJ)": -2.04, "rev-vdW-DF2": -1.75, "RPBE": 0.59}, "agreement": "The slab's 3 methods with dispersion agree on the sign, and span 0.29 eV, or 14% of r²SCAN+rVV10's value. RPBE, without dispersion, has the opposite sign to r²SCAN+rVV10."}, {"quantity": "reverse barrier", "definition": "The energy of the saddle less that of the path's end.", "eV": {"r²SCAN+rVV10": 0.67, "HSE06-D3(BJ)": 0.69, "rev-vdW-DF2": 0.65, "RPBE": 0.83}, "agreement": "The slab's 3 methods with dispersion span 0.04 eV, or 6% of r²SCAN+rVV10's value.", "zero_point_term_to_add_eV": {"r²SCAN+rVV10": -0.16}}, {"quantity": "largest rise", "definition": "Each method's own largest rise from one state to a later one, between the reactants and the products, among the states that it calculated. In r²SCAN+rVV10 it's from the path's end to the products apart.", "eV": {"r²SCAN+rVV10": 1.01, "HSE06-D3(BJ)": 0.91, "rev-vdW-DF2": 0.91, "RPBE": 0.77}, "agreement": "The slab's 3 methods with dispersion span 0.10 eV, or 10% of r²SCAN+rVV10's value.", "zero_point_term_to_add_eV": {"r²SCAN+rVV10": -0.09}}, {"quantity": "adsorption energy", "definition": "The energy of the adsorbed complex less that of the reactants apart. It's negative where the gas binds, before it reacts. Only places near the reacting sites were searched.", "eV": {"r²SCAN+rVV10": -2.43, "HSE06-D3(BJ)": -2.55, "rev-vdW-DF2": -2.25, "RPBE": -0.17}, "agreement": "The slab's 3 methods with dispersion agree on the sign, and span 0.30 eV, or 12% of r²SCAN+rVV10's value. RPBE, without dispersion, has the same sign as r²SCAN+rVV10."}, {"quantity": "reaction energy", "definition": "The energy of the products apart less that of the reactants apart. It's negative where the step releases energy. The surface after was relaxed from this path's end, and may not be in its lowest form.", "eV": {"r²SCAN+rVV10": -1.68, "HSE06-D3(BJ)": -1.82, "rev-vdW-DF2": -1.49, "RPBE": -0.46}, "agreement": "The slab's 3 methods with dispersion agree on the sign, and span 0.33 eV, or 20% of r²SCAN+rVV10's value. RPBE, without dispersion, has the same sign as r²SCAN+rVV10."}, {"quantity": "reaction energy to the lowest product found", "definition": "The same equation's energy, to the lowest product of a separate search over sites and conformers, which a learned potential proposed and DFT relaxed. No path to that product was calculated. This case's series take this value. Its route or site, before it relaxed: at an OH bonded to two Al, with that group's own hydrogen, from a start that also touches an OH bonded to two Al. In it O114 is bonded to H135, Al110 and Al100; O121 is bonded to Al107, Al100 and In155; In155 is bonded to O121, N175, N157 and O128.", "eV": {"r²SCAN+rVV10": -1.78, "HSE06-D3(BJ)": -1.92, "rev-vdW-DF2": -1.61, "RPBE": -0.6}, "agreement": "The slab's 3 methods with dispersion agree on the sign, and span 0.31 eV, or 17% of r²SCAN+rVV10's value. RPBE, without dispersion, has the same sign as r²SCAN+rVV10."}, {"quantity": "reaction energy before anything leaves", "definition": "The energy of the path's end less that of the reactants apart.", "eV": {"r²SCAN+rVV10": -2.69, "HSE06-D3(BJ)": -2.73, "rev-vdW-DF2": -2.4, "RPBE": -0.24}, "agreement": "The slab's 3 methods with dispersion agree on the sign, and span 0.33 eV, or 12% of r²SCAN+rVV10's value. RPBE, without dispersion, has the same sign as r²SCAN+rVV10."}, {"quantity": "desorption energy of what leaves", "definition": "The energy of the products apart less that of the path's end. It includes the surface's relaxation afterwards, and no barrier to it was searched for.", "eV": {"r²SCAN+rVV10": 1.01, "HSE06-D3(BJ)": 0.91, "rev-vdW-DF2": 0.91, "RPBE": -0.23}, "agreement": "The slab's 3 methods with dispersion agree on the sign, and span 0.10 eV, or 10% of r²SCAN+rVV10's value. RPBE, without dispersion, has the opposite sign to r²SCAN+rVV10.", "zero_point_term_to_add_eV": {"r²SCAN+rVV10": -0.09}}], "rate_constants": {"about": "log₁₀ of rates in s⁻¹ over one saddle at one site, by harmonic transition-state theory. Each takes its method's energies, and r²SCAN+rVV10's quantum vibrations of the atoms that the zero-point terms cover, with those under 50 cm⁻¹ raised to that. The spread is that of the methods with dispersion. It isn't the whole error, since tunnelling, other paths, anharmonic motion and the other atoms' entropy are left out. None is given where a barrier is too low for the theory, or from a molecule that the method binds by under 3kT. They haven't been checked against measurements, and aren't rates of growth or etching.", "tables": [{"of": "From the adsorbed complex over the saddle. The molecule can desorb instead, so this doesn't rank gases by how readily they react. The products lie above this saddle, so the whole step can be far slower.", "rates": [{"celsius": 100, "log10_per_second": {"r²SCAN+rVV10": 8.6, "HSE06-D3(BJ)": 7.3, "rev-vdW-DF2": 7.5, "RPBE": 3.8}, "spread_in_decades": 1.3}, {"celsius": 200, "log10_per_second": {"r²SCAN+rVV10": 9.5, "HSE06-D3(BJ)": 8.5, "rev-vdW-DF2": 8.6, "RPBE": 5.7}, "spread_in_decades": 1.0}, {"celsius": 300, "log10_per_second": {"r²SCAN+rVV10": 10.1, "HSE06-D3(BJ)": 9.2, "rev-vdW-DF2": 9.4, "RPBE": null}, "spread_in_decades": 0.9}, {"celsius": 400, "log10_per_second": {"r²SCAN+rVV10": 10.5, "HSE06-D3(BJ)": 9.8, "rev-vdW-DF2": 9.9, "RPBE": null}, "spread_in_decades": 0.7}]}, {"of": "Backwards from the path's end over the saddle. The molecule can desorb instead, so this doesn't rank gases by how readily they react.", "rates": [{"celsius": 100, "log10_per_second": {"r²SCAN+rVV10": 5.4, "HSE06-D3(BJ)": 5.1, "rev-vdW-DF2": 5.7, "RPBE": null}, "spread_in_decades": 0.6}, {"celsius": 200, "log10_per_second": {"r²SCAN+rVV10": 6.9, "HSE06-D3(BJ)": 6.7, "rev-vdW-DF2": 7.1, "RPBE": null}, "spread_in_decades": 0.4}, {"celsius": 300, "log10_per_second": {"r²SCAN+rVV10": 7.9, "HSE06-D3(BJ)": 7.7, "rev-vdW-DF2": 8.1, "RPBE": null}, "spread_in_decades": 0.4}, {"celsius": 400, "log10_per_second": {"r²SCAN+rVV10": 8.6, "HSE06-D3(BJ)": 8.4, "rev-vdW-DF2": 8.7, "RPBE": null}, "spread_in_decades": 0.3}]}]}, "notes": ["HSE06-D3(BJ)'s exact exchange is on VASP's coarser grid (PRECFOCK = Fast). "], "states": {"about": "All of these are r²SCAN+rVV10's, unless a key names another method. An atom's number is its place in the cell, and a bonded neighbour is any atom within about 1.3 times the sum of the covalent radii, which at a saddle can be a mere contact. Energies count from the surface before the step, with any arriving gas far away. An imaginary wavenumber is from DFT's curvature along a direction that the optimiser's model gave, so its size is roughly a lower limit. Stiff vibrations are the harmonic ones above 1300 cm⁻¹, of the atoms around the reacting bonds alone. A slab's gap and edges are those of the whole thin slab at its k-points, surface states and underside included, so they aren't the material's own. Where a molecule has no bound empty level, its LUMO is a state of its box. The dipole is the whole cell's, and is positive where its positive end is on top. Bader's charges are from VASP's smooth valence density, in basins that critic2 found, and in tests lay up to 0.23 e from those of our DFT code (about 6% of Si's, and 10% of H's). ", "in_order": [{"state": "the surface before the step", "is": "a minimum", "lengths_Å": {"O114–H135": 0.96}, "stiff_vibrations_per_cm": [3583, 3807], "bonded_neighbours_Å": {"O114": "H135 0.96, Al110 1.83, Al100 1.94", "O128": "H151 0.97, Al109 1.82, Al100 1.92", "H135": "O114 0.96"}, "bader_charges_e": {"O114": -1.45, "O128": -1.53, "H135": 0.61}, "gap_eV": {"r²SCAN+rVV10": 4.97, "HSE06-D3(BJ)": 5.65}, "band_edges_from_the_vacuum_eV": {"r²SCAN+rVV10": {"highest_filled": -5.57, "lowest_empty": -0.6}, "HSE06-D3(BJ)": {"highest_filled": -6.32, "lowest_empty": -0.67}}, "dipole_e_Å": 0.85}, {"state": "the arriving gas", "is": "a molecule of InC₆H₁₈N₃", "lengths_Å": {"In155–N166": 2.04}, "bonded_neighbours_Å": {"In155": "N157 2.04, N166 2.04, N175 2.04", "N166": "C165 1.45, C167 1.45, In155 2.04"}, "bader_charges_e": {"In155": 1.5, "N166": -1.25}, "homo_lumo_gap_eV": {"r²SCAN+rVV10": 2.91, "HSE06-D3(BJ)": 3.77}}, {"state": "the adsorbed complex", "is": "a minimum off the path, the lowest that was found with the gas whole, which may lie at another site", "energy_eV": -2.43, "lengths_Å": {"In155–N166": 2.15, "In155–O114": 2.19, "N166–H142": 1.68}, "bonded_neighbours_Å": {"O114": "H135 0.99, Al110 1.87, Al100 2.05, In155 2.19", "H142": "O122 1.02", "In155": "N157 2.12, N175 2.12, N166 2.15, O114 2.19", "N166": "C165 1.46, C167 1.46, In155 2.15"}, "bader_charges_e": {"O114": -1.45, "H142": 0.65, "In155": 1.66, "N166": -1.22, "sum over the atoms from the gas": 0.08}, "gap_eV": {"r²SCAN+rVV10": 3.72, "HSE06-D3(BJ)": 4.49}, "dipole_e_Å": 0.8}, {"state": "the path's start", "is": "a minimum", "energy_eV": -2.12, "lengths_Å": {"H135–N166": 1.76, "In155–O114": 2.51, "O114–H135": 1.0, "In155–O128": 2.25, "In155–N166": 2.16}}, {"state": "the saddle", "is": "a saddle", "energy_eV": -2.02, "lengths_Å": {"H135–N166": 1.33, "In155–O114": 2.44, "O114–H135": 1.19, "In155–O128": 2.2, "In155–N166": 2.21}, "angles_deg": {"O114–H135–N166": 153, "In155–N166–H135": 75, "H135–O114–In155": 67, "N166–In155–O114": 63}, "imaginary_wavenumber_per_cm": 915, "bonded_neighbours_Å": {"O114": "H135 1.19, Al110 1.79, Al100 1.89, In155 2.44", "O128": "H151 0.98, Al109 1.84, Al100 2.03, In155 2.20", "H135": "O114 1.19, N166 1.33", "In155": "N157 2.15, N175 2.17, N166 2.21, O128 2.20, O114 2.44", "N166": "H135 1.33, C167 1.45, C165 1.46, In155 2.21"}, "bader_charges_e": {"O114": -1.51, "O128": -1.49, "H135": 0.58, "In155": 1.73, "N166": -1.23}, "gap_eV": {"r²SCAN+rVV10": 3.8, "HSE06-D3(BJ)": 4.36}, "dipole_e_Å": 0.69}, {"state": "the path's end", "is": "a minimum", "energy_eV": -2.69, "lengths_Å": {"H135–N166": 1.03, "In155–O114": 2.15, "O114–H135": 2.73, "In155–O128": 2.24, "In155–N166": 2.37}, "bonded_neighbours_Å": {"O114": "Al110 1.78, Al100 1.87, In155 2.15", "O128": "H151 0.98, Al109 1.82, Al100 2.03, In155 2.24", "H135": "N166 1.03", "In155": "O114 2.15, O128 2.24, O121 2.46, N157 2.17, N175 2.20, N166 2.37", "N166": "H135 1.03, C167 1.47, C165 1.47, In155 2.37"}, "bader_charges_e": {"O114": -1.52, "O128": -1.5, "H135": 0.5, "In155": 1.79, "N166": -1.21}, "gap_eV": {"r²SCAN+rVV10": 3.51, "HSE06-D3(BJ)": 4.03}, "dipole_e_Å": 0.85, "other_bonds_since_the_reactants": "O121–In155 formed"}, {"state": "the surface after the step", "is": "a minimum", "lengths_Å": {"In155–O114": 2.04, "In155–O128": 2.26}, "stiff_vibrations_per_cm": [3417], "bonded_neighbours_Å": {"O114": "Al110 1.78, Al100 1.88, In155 2.04", "O128": "H151 0.98, Al109 1.84, Al100 2.08, In155 2.26", "In155": "O114 2.04, O128 2.26, O121 2.51, N175 2.05, N157 2.15"}, "bader_charges_e": {"O114": -1.48, "O128": -1.49, "In155": 1.75}, "gap_eV": {"r²SCAN+rVV10": 3.38, "HSE06-D3(BJ)": 4.04}, "band_edges_from_the_vacuum_eV": {"r²SCAN+rVV10": {"highest_filled": -4.44, "lowest_empty": -1.05}, "HSE06-D3(BJ)": {"highest_filled": -5.05, "lowest_empty": -1.02}}, "dipole_e_Å": 0.49, "other_bonds_since_the_reactants": "O121–In155 formed"}, {"state": "the leaving gas", "is": "a molecule of C₂H₇N", "lengths_Å": {"H135–N166": 1.01}, "bonded_neighbours_Å": {"H135": "N166 1.01", "N166": "H135 1.01, C165 1.45, C167 1.45"}, "bader_charges_e": {"H135": 0.4, "N166": -1.14}, "homo_lumo_gap_eV": {"r²SCAN+rVV10": 5.13, "HSE06-D3(BJ)": 5.61}}]}, "structures": {"about": "Positions in Å of the reacting groups and the atoms that hold them, with the vacuum along +z. The slab is periodic in its plane, so two bonded atoms may be printed a cell apart. The minima and saddles are r²SCAN+rVV10's.", "the path's start": "Al100 1.80 5.24 11.32; Al109 3.58 3.10 11.68; Al110 2.71 7.82 11.74; O114 1.67 6.63 12.61; O121 0.71 4.32 12.63; O128 3.26 4.66 12.59; H135 0.97 6.75 13.31; H151 4.06 5.23 12.54; In155 2.30 5.18 14.56; C156 5.20 5.45 15.56; N157 4.12 6.25 15.02; C158 4.10 7.53 15.70; H159 6.17 5.97 15.43; H160 5.11 5.23 16.64; H161 5.27 4.48 15.05; H162 3.45 8.24 15.17; H163 5.11 7.96 15.71; H164 3.77 7.49 16.75; C165 0.74 7.68 15.64; N166 0.57 6.40 14.99; C167 -0.60 5.73 15.52; H168 -0.22 8.24 15.61; H169 1.03 7.63 16.70; H170 1.49 8.28 15.11; H171 -1.49 6.37 15.41; H172 -0.52 5.48 16.59; H173 -0.80 4.81 14.97; C174 0.96 2.60 15.57; N175 2.25 3.07 15.09; C176 3.30 2.57 15.97; H177 0.95 1.49 15.61; H178 0.71 2.96 16.58; H179 0.16 2.90 14.89; H180 3.24 2.98 17.00; H181 3.22 1.48 16.06; H182 4.29 2.80 15.58", "the saddle": "Al100 1.80 5.26 11.34; Al109 3.59 3.10 11.68; Al110 2.68 7.79 11.77; O114 1.63 6.62 12.64; O121 0.71 4.31 12.64; O128 3.29 4.67 12.58; H135 0.91 6.70 13.58; H151 4.09 5.23 12.50; In155 2.38 5.25 14.51; C156 5.27 5.51 15.58; N157 4.19 6.30 15.03; C158 4.17 7.61 15.67; H159 6.24 6.02 15.42; H160 5.18 5.32 16.67; H161 5.33 4.53 15.09; H162 3.52 8.30 15.13; H163 5.19 8.03 15.65; H164 3.86 7.59 16.73; C165 0.83 7.84 15.52; N166 0.64 6.55 14.88; C167 -0.56 5.90 15.39; H168 -0.13 8.40 15.53; H169 1.15 7.76 16.57; H170 1.56 8.43 14.97; H171 -1.44 6.56 15.28; H172 -0.47 5.65 16.46; H173 -0.77 4.99 14.83; C174 0.96 2.76 15.62; N175 2.26 3.18 15.12; C176 3.29 2.69 16.03; H177 0.93 1.66 15.73; H178 0.70 3.18 16.61; H179 0.17 3.04 14.92; H180 3.24 3.13 17.04; H181 3.20 1.60 16.16; H182 4.29 2.88 15.63", "the path's end": "Al100 1.80 5.26 11.32; Al109 3.59 3.11 11.68; Al110 2.64 7.75 11.79; O114 1.58 6.58 12.63; O121 0.70 4.26 12.61; O128 3.28 4.66 12.58; H135 -0.50 6.15 14.35; H151 4.05 5.27 12.52; In155 2.07 5.36 14.33; C156 4.87 5.76 15.66; N157 3.77 6.50 15.06; C158 3.64 7.79 15.70; H159 5.80 6.35 15.59; H160 4.72 5.51 16.72; H161 5.04 4.83 15.11; H162 2.96 8.43 15.14; H163 4.62 8.30 15.73; H164 3.29 7.74 16.75; C165 0.29 7.66 15.47; N166 0.06 6.23 15.21; C167 -0.71 5.63 16.31; H168 -0.66 8.21 15.56; H169 0.85 7.77 16.40; H170 0.88 8.07 14.65; H171 -1.58 6.25 16.57; H172 -0.08 5.53 17.19; H173 -1.07 4.64 16.01; C174 0.83 2.75 15.51; N175 2.10 3.29 15.06; C176 3.12 2.88 16.00; H177 0.84 1.64 15.51; H178 0.56 3.04 16.54; H179 0.02 3.05 14.85; H180 3.02 3.32 17.01; H181 3.10 1.78 16.14; H182 4.12 3.13 15.63"}, "notes_on_the_results": {"doubts": ["One of the potential's lowest adsorbed complexes reacted as DFT relaxed it, by this step or another, so there may be a way with no barrier, or a deeper well before the saddle."]}, "run_times": ["search for the step's paths with the learned potential PET-MAD and D3(BJ) (182 atoms): 11,006 s on 16 vCPUs (AMD EPYC).", "first guesses at the step's saddles with the learned potential PET-MAD and D3(BJ) (182 atoms): 802 s on 16 vCPUs (AMD EPYC).", "searches for saddles and their ends with a learned potential, and not DFT, 3 runs (182 atoms): 32 to 345 s each on one shared H100.", "turning groups about their bonds, with no energies: 6 s on 4 vCPUs (AMD EPYC).", "relaxations with a learned potential, and not DFT, 2 runs (172 to 182 atoms): 58 to 60 s each on one shared H100.", "checks of the proposed structures with the learned potential PET-MAD and D3(BJ), 2 runs (182 atoms): 77 to 429 s each on 8 vCPUs (AMD EPYC).", "r²SCAN+rVV10 relaxation in VASP, with the learned potential PET-MAD choosing the steps, 10 runs (154 to 182 atoms): 505 to 1,585 s each on 32 vCPUs (AMD EPYC, Intel Xeon).", "r²SCAN+rVV10 single point in VASP, after a rough start in RPBE, 13 runs (154 to 182 atoms): 288 to 536 s each on 32 vCPUs (AMD EPYC, Intel Xeon).", "r²SCAN+rVV10 relaxation of a molecule in VASP, with the learned potential PET-MAD choosing the steps, 3 runs (10 to 28 atoms): 116 to 2,630 s each on 8 vCPUs (AMD EPYC).", "r²SCAN+rVV10 single point of a molecule in VASP, after a rough start in RPBE, 3 runs (10 to 28 atoms): 135 to 7,292 s each on 8 vCPUs (AMD EPYC, Intel Xeon).", "r²SCAN+rVV10 search for saddles and their ends in VASP, with the learned potential PET-MAD choosing the steps (182 atoms): 9,370 s on 32 vCPUs (AMD EPYC).", "search for the lowest product with the learned potential PET-MAD and D3(BJ) (182 atoms): 651 s on 16 vCPUs (Intel Xeon).", "rev-vdW-DF2 single point in VASP, after a rough start in RPBE, 6 runs (154 to 182 atoms): 235 to 347 s each on 16 vCPUs (AMD EPYC).", "RPBE single point in VASP, after a rough start in RPBE, 6 runs (154 to 182 atoms): 181 to 391 s each on 16 vCPUs (AMD EPYC).", "HSE06-D3(BJ) single point in VASP, after a rough start in RPBE, 6 runs (154 to 182 atoms): 680 to 1,090 s each on 32 vCPUs (AMD EPYC, Intel Xeon).", "rev-vdW-DF2 single point of a molecule in VASP, after a rough start in RPBE, 2 runs (10 to 28 atoms): 44 to 5,114 s each on 8 vCPUs (AMD EPYC, Intel Xeon).", "RPBE single point of a molecule in VASP, after a rough start in RPBE, 2 runs (10 to 28 atoms): 24 to 2,196 s each on 8 vCPUs (AMD EPYC, Intel Xeon).", "HSE06-D3(BJ) single point of a molecule in VASP, after a rough start in RPBE, 2 runs (10 to 28 atoms): 53 to 8,502 s each on 8 vCPUs (AMD EPYC).", "r²SCAN+rVV10 force constants by finite differences in VASP, 5 runs (154 to 182 atoms): 4,406 to 15,395 s each on 32 vCPUs (AMD EPYC, Intel Xeon).", "r²SCAN+rVV10 force constants by finite differences in VASP, 2 runs (10 to 28 atoms): 2,309 to 6,843 s each on 8 vCPUs (AMD EPYC)."]}